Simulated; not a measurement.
{"formula": "BaCa3S4", "space_group": "P6_3/mmc", "property": "orbital make-up of the electronic states", "method": {"name": "r²SCAN+rVV10, with Löwdin's projections of the states", "program": "our DFT code", "known_error": "In our tests on 61 crystals, our DFT code and VASP agreed within 0.05 eV on a centre and 1 point on a share nine times in ten, but another choice of orbitals often changes a share by 10 to 60% of itself, and typically moves a centre by 0.1 eV, or by 0.3 for an early metal's d and 0.7 for a metal's p."}, "notes": ["Our DFT code projects the states on free atoms' orbitals, made orthogonal by Löwdin's method, and our own script averages over energy, so counts and shares are approximate.", "A shell's centre is the mean energy of the middle 80% of its filled states, over all its element's atoms, and its marks are the means around their 10% and 90% points. Its count includes its share of the bonds, so a formally empty shell has one too.", "Energies are from the valence-band top, and states are counted down to −17 eV. A shell may have gaps between its marks, so its centre is a mean and needn't be a level. Weight in a distant band can pull a mark far out, and the centre too.", "The shares of the highest filled and the lowest empty state are means over any states that are degenerate with them. Those within 0.3 eV can differ, since a flatter band nearby can outweigh that state.", "The rest of the states lies in shells that aren't named, such as most elements' outer s, or in no orbital, as between the atoms. Most metals' empty p shells aren't projected on, so their neighbours' counts and shares take in part of that weight.", "The empty d shells of Ba and Ca are projected on for the shares, and not for the counts.", "The d shells of Ba and Ca are wide enough to take in part of the neighbours' states, so their weight in the filled states can be too high.", "These states are calculated without spin–orbit coupling, which would split Ba 5p.", "The remaining notes are on the crystal's structure and ground state.", "The gap in r²SCAN+rVV10 is typically 20 to 30% too narrow, by our tests."], "values": {"filled_shells": {"Ba 5p": {"electrons_per_atom": 6.0, "centre_eV": -11.99, "lower_mark_eV": -12.9, "upper_mark_eV": -10.5}, "S 3p": {"electrons_per_atom": 5.4, "centre_eV": -1.4, "lower_mark_eV": -2.4, "upper_mark_eV": -0.7}}, "shares_within_0.3_eV_of_the_valence_band_top_percent": {"S 3p": 94, "Ca 3d": 2, "Ba 5d": 2, "the rest": 2}, "shares_within_0.3_eV_of_the_conduction_band_bottom_percent": {"Ba 5d": 49, "Ca 3d": 38, "S 3p": 5, "the rest": 8}, "shares_of_the_highest_filled_state_percent": {"S 3p": 98, "the rest": 2}, "shares_of_the_lowest_empty_state_percent": {"Ca 3d": 47, "Ba 5d": 43, "S 3p": 3, "the rest": 7}}, "structure": {"cell": {"a": 4.103, "c": 27.334}, "sites": [["Ba", "2c", "1/3", "2/3", 0.25], ["Ca", "2a", 0, 0, 0], ["Ca", "4f", "1/3", "2/3", 0.6179], ["S", "4e", 0, 0, 0.1765], ["S", "4f", "1/3", "2/3", 0.059]], "relaxed_in": "r²SCAN+rVV10", "starting_structure": "a calculated one from the Alexandria database"}, "ground_state": {"method": "r²SCAN+rVV10", "program": "our DFT code", "energy_above_hull_meV_per_atom": 40, "magnetic_order": "none"}, "notes_on_the_results": {"notes": ["The highest energy at which Ba 5p holds most of the states is −11.65 eV, with no empty range between that and the next filled states."]}, "run_times": {"this_property": ["Our DFT code, r²SCAN+rVV10 single point with density of states, 2 runs (16 atoms, 147 k-points, 768-point k-mesh for the density of states): 18 to 24 s each on 16 vCPUs (AMD EPYC).", "Of these, the runs added for the analysis of the shells (methods run: r²SCAN+rVV10) used 6.4 vCPU-minutes.", "Of these, the runs added for the analysis of the band edges (methods run: r²SCAN+rVV10) used 4.8 vCPU-minutes.", "A calculation may also rest on runs that weren't added for it."]}}